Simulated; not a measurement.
{"material": "amorphous SiO₂/largely crystalline HfO₂ with an oxide layer of Ti, at 3.6×10¹⁴ cations/cm²", "family": "thinner and thicker dipole layers between amorphous silica and largely crystalline hafnia", "design": {"dopant": "Ti", "codopant": null, "share": 50, "cations": 4}, "added_cations_1e14_per_cm2": {"Ti": 3.63}, "method": "Learned potentials made this structure. NEP89 quenched the two films, and PET-MAD relaxed them, and then, with every mass set to 25 u, melted the middle of the stack at 5000 K, held it at 3200 K for 4.5 ps, cooled it to 1400 K in 9 ps and then to 100 K, and relaxed it. r²SCAN at 500 eV (PAW, Γ point, dipole correction) then relaxed it for up to 12 steps, towards 0.12 eV/Å. Atoms tagged 0 stayed where the potentials put them, and those tagged 2 moved as one body. The undoped stacks' and crystalline oxides' values were calculated beforehand in the DFT code, with the same PAW files. A threshold shift is the vacuum step of a blank, which is the same stack with a layer of HfO₂, less this stack's. The blank's layer has as many cations as this one. What HSE06 adds to the blank is taken from a blank with eight. No cell was tested for whether bonds still join the silica to the hafnia.", "check_against_measurements": "At this dose the method failed its check. With La, Al and Y, mean shifts from the blank were 0.165 V off, where predicting no shift gives 0.166, though the three came out in the measured order. From the stack with no layer, which wasn't the check's zero, they were 0.05 V off. The measured values were interpolated or scaled from other doses, and the other elements and quantities are unchecked at this one. Measured with Ti alone, in other stacks: about +0.25 V for 1 nm of its oxide (Maeng et al., Applied Physics Letters 96, 082905, 2010).", "limits": "There is no silicon channel, gate metal or fixed charge, and the layer was put at the interface by hand. The potentials have no explicit long-range electrostatics. PET-MAD's energies favour large dipoles more than r²SCAN's do, so it probably exaggerates differences between layers. The slab's free faces can set its gap. The melt's height is fixed by an assumed volume for each oxide, which the added thickness mostly repeats.", "note": "This is one small glass. Its step scatters from glass to glass by 0.6 to 1.2 V, depending on the layer, so only the mean of many is a prediction. A state's shares are as the DFT code divides it among the atoms, and another division would give other shares.", "zero_of_the_shifts": "The blank only adds HfO₂ to HfO₂, which should shift nothing, yet its vacuum step lies 0.21 ± 0.05 V from that of the stack with no layer, for an unknown cause. So the zero of these shifts is unsure by about that much, and those from the blank were mostly more negative than the measured ones. This layer's mean shift is negative from the blank and positive from the stack with no layer, so the calculation doesn't show which way it moves a threshold.", "threshold_shift_of_all_cells_V": {"mean": -0.083, "standard_error": 0.065, "cells": 126, "mean_from_the_stack_with_no_layer": 0.122}, "r2SCAN": {"vacuum_step_hafnia_less_silica_eV": -1.173, "slab_gap_eV": 3.186, "highest_filled_state_shares": {"O": 0.95, "Si": 0.0, "Hf": 0.05, "Ti": 0.0}, "lowest_empty_state_shares": {"O": 0.19, "Si": 0.01, "Hf": 0.03, "Ti": 0.77}, "threshold_shift_V": -0.229, "largest_force_left_eV_per_angstrom": 0.086, "dopants": {"Ti": {"effective_coordination_number": 4.22, "oxygen_bond_angstrom": 1.851, "share_of_its_oxygens_on_Si": 0.56, "share_of_its_oxygens_on_Hf": 0.44}}, "Si_O_Si_bridges": 41, "oxygens_on_one_Si": 14, "O_O_bonds": 0}, "structure_from_the_learned_potentials": {"cell_angstrom": [10.5, 10.5, 28.0], "elements": "O O O Si O Si Si Si Si O O O Si O O Si O O Si O Si O O Si O Si O Si O Si O O O O O Si O O Si O Si O O O O O O Si O O O O O O O Si O Si Si Si Si O Si O O O O O Si O O O O Hf O Hf Hf O O O O O O O O O Hf Hf O O O Hf O Hf O O O O Hf O Hf O O O Hf O Hf Hf O O O O Hf Hf Hf O Hf Hf O Hf O O O Hf Hf Hf O O O Hf O Hf O O O O O O O O Hf O O O O O Ti Ti O O Ti O O Ti O O", "tags": "101001111001011111000011000010001111110101010010000100011110101101010100221221221222211121211122222122112111212212211112111122121221112121111222111111111111", "positions_angstrom": [[3.089, 5.38, 10.088], [8.64, 5.703, 7.69], [2.561, 9.953, 9.215], [5.654, 4.928, 6.881], [6.681, 10.021, 8.99], [6.077, 1.021, 9.301], [3.798, 2.31, 16.74], [4.092, 6.439, 10.757], [1.7, 4.869, 9.409], [6.353, 4.644, 8.327], [8.553, 8.902, 7.572], [0.888, 2.541, 12.447], [1.719, 0.686, 8.671], [0.309, 10.451, 11.903], [7.548, 6.508, 12.132], [10.327, 9.118, 11.089], [4.834, 0.83, 10.346], [0.968, 8.317, 10.234], [2.967, 1.622, 6.102], [2.766, 3.223, 5.791], [8.082, 9.222, 9.07], [2.188, 3.916, 8.16], [7.739, 7.743, 9.717], [1.253, 1.233, 11.562], [8.873, 7.211, 5.543], [7.969, 4.474, 8.537], [9.904, 9.843, 5.531], [2.728, 4.519, 6.745], [3.712, 6.792, 15.119], [0.227, 0.651, 6.072], [0.451, 7.987, 6.913], [4.494, 1.259, 5.609], [6.791, 4.511, 15.034], [9.273, 9.757, 10.012], [8.304, 4.311, 10.107], [2.422, 8.408, 9.493], [1.229, 1.541, 9.958], [6.037, 8.485, 11.552], [8.563, 2.838, 6.149], [2.731, 0.723, 11.947], [8.208, 5.837, 6.12], [7.065, 2.039, 10.082], [2.876, 1.287, 7.696], [8.848, 2.328, 11.998], [8.455, 3.114, 7.763], [5.592, 3.574, 6.015], [1.737, 4.95, 13.07], [9.53, 8.482, 6.359], [0.432, 0.506, 7.688], [6.58, 5.996, 6.072], [1.726, 0.815, 5.41], [3.562, 7.939, 10.501], [4.114, 5.325, 7.006], [0.811, 6.047, 8.699], [7.326, 1.817, 5.734], [6.785, 7.214, 10.892], [4.619, 2.449, 12.504], [4.293, 1.023, 11.864], [6.366, 9.491, 12.732], [1.43, 6.865, 7.447], [7.768, 3.105, 11.09], [1.761, 5.754, 6.296], [0.624, 4.137, 12.217], [0.791, 4.304, 10.602], [8.563, 4.352, 5.464], [5.62, 6.275, 10.279], [5.712, 1.647, 7.848], [4.345, 4.392, 14.301], [5.797, 2.002, 6.277], [9.807, 8.028, 12.178], [2.737, 7.598, 8.077], [9.898, 2.016, 5.768], [8.187, 3.017, 20.776], [9.661, 10.016, 22.161], [8.982, 0.066, 14.703], [9.663, 3.016, 22.161], [1.824, 8.266, 21.058], [6.697, 1.686, 14.24], [0.457, 4.764, 22.529], [2.937, 6.516, 20.773], [2.29, 2.792, 16.895], [5.658, 6.518, 20.58], [8.516, 1.267, 22.59], [3.264, 4.766, 22.588], [8.185, 6.519, 20.777], [4.475, 9.397, 16.529], [6.067, 2.925, 18.462], [2.897, 8.072, 17.207], [0.456, 8.266, 22.532], [6.508, 6.807, 16.637], [5.656, 10.016, 20.58], [5.528, 10.026, 18.396], [10.098, 4.366, 17.341], [5.677, 6.797, 18.58], [0.41, 3.015, 20.573], [5.705, 1.266, 22.536], [2.939, 3.016, 20.773], [8.516, 8.268, 22.59], [4.41, 3.015, 22.163], [6.775, 10.445, 16.649], [7.074, 1.267, 21.065], [3.263, 1.267, 22.586], [4.284, 8.396, 18.783], [7.604, 2.792, 17.123], [7.075, 4.767, 21.063], [4.172, 1.581, 15.359], [8.564, 4.102, 16.006], [0.576, 10.113, 18.293], [0.408, 10.015, 20.574], [1.606, 4.741, 18.986], [0.408, 6.516, 20.574], [8.517, 4.769, 22.589], [8.225, 7.969, 16.486], [7.072, 8.267, 21.066], [1.826, 4.764, 21.058], [1.811, 9.715, 16.875], [5.106, 5.476, 15.924], [5.371, 10.47, 15.177], [4.129, 6.14, 17.573], [4.408, 10.016, 22.164], [1.482, 6.73, 16.741], [6.847, 1.142, 19.01], [6.59, 4.853, 18.89], [0.442, 6.264, 18.272], [1.825, 1.266, 21.057], [9.661, 6.516, 22.161], [1.428, 8.173, 18.883], [5.705, 4.765, 22.534], [1.685, 1.194, 19.004], [4.408, 6.515, 22.164], [5.66, 3.015, 20.579], [8.602, 0.939, 16.476], [7.585, 10.459, 12.34], [10.057, 1.462, 17.725], [3.263, 8.266, 22.586], [9.106, 6.847, 17.716], [0.456, 1.267, 22.529], [9.306, 9.576, 17.235], [6.883, 8.461, 18.767], [9.126, 2.552, 15.04], [0.888, 2.962, 18.283], [2.936, 10.016, 20.774], [8.185, 10.017, 20.777], [5.704, 8.266, 22.539], [8.85, 6.908, 14.851], [4.972, 10.416, 12.915], [9.081, 6.6, 13.052], [3.219, 5.71, 13.733], [6.457, 8.967, 14.252], [6.781, 3.792, 12.206], [8.382, 1.216, 13.456], [4.126, 6.318, 12.359], [9.783, 4.907, 12.763], [5.823, 3.278, 13.626], [4.508, 1.461, 17.995], [4.821, 3.632, 16.926]]}, "structure_after_r2SCAN": {"cell_angstrom": [10.5, 10.5, 28.0], "elements": "O O O Si O Si Si Si Si O O O Si O O Si O O Si O Si O O Si O Si O Si O Si O O O O O Si O O Si O Si O O O O O O Si O O O O O O O Si O Si Si Si Si O Si O O O O O Si O O O O Hf O Hf Hf O O O O O O O O O Hf Hf O O O Hf O Hf O O O O Hf O Hf O O O Hf O Hf Hf O O O O Hf Hf Hf O Hf Hf O Hf O O O Hf Hf Hf O O O Hf O Hf O O O O O O O O Hf O O O O O Ti Ti O O Ti O O Ti O O", "tags": "101001111001011111000011000010001111110101010010000100011110101101010100221221221222211121211122222122112111212212211112111122121221112121111222111111111111", "positions_angstrom": [[3.104, 5.387, 10.065], [8.64, 5.703, 7.69], [2.537, 9.938, 9.207], [5.654, 4.928, 6.881], [6.681, 10.021, 8.99], [6.079, 1.017, 9.288], [3.992, 2.236, 16.602], [4.127, 6.434, 10.716], [1.711, 4.874, 9.404], [6.353, 4.644, 8.327], [8.553, 8.902, 7.572], [0.995, 2.527, 12.464], [1.719, 0.686, 8.671], [0.329, 10.436, 11.901], [7.563, 6.438, 12.088], [10.331, 9.092, 11.105], [4.824, 0.81, 10.299], [0.987, 8.284, 10.276], [2.967, 1.622, 6.102], [2.766, 3.223, 5.791], [8.082, 9.222, 9.07], [2.188, 3.916, 8.16], [7.782, 7.714, 9.678], [1.299, 1.204, 11.569], [8.873, 7.211, 5.543], [7.969, 4.474, 8.537], [9.904, 9.843, 5.531], [2.728, 4.519, 6.745], [3.85, 6.769, 15.036], [0.227, 0.651, 6.072], [0.451, 7.987, 6.913], [4.494, 1.259, 5.609], [6.853, 4.377, 14.938], [9.291, 9.725, 10.012], [8.314, 4.322, 10.098], [2.424, 8.396, 9.503], [1.262, 1.539, 9.97], [6.098, 8.465, 11.467], [8.563, 2.838, 6.149], [2.768, 0.656, 11.947], [8.208, 5.837, 6.12], [7.078, 2.028, 10.05], [2.876, 1.287, 7.696], [9.029, 2.288, 11.8], [8.455, 3.114, 7.763], [5.592, 3.574, 6.015], [1.766, 4.983, 13.026], [9.53, 8.482, 6.359], [0.432, 0.506, 7.688], [6.58, 5.996, 6.072], [1.726, 0.815, 5.41], [3.583, 7.934, 10.496], [4.114, 5.325, 7.006], [0.811, 6.047, 8.699], [7.326, 1.817, 5.734], [6.827, 7.169, 10.841], [4.665, 2.411, 12.444], [4.325, 0.983, 11.829], [6.478, 9.49, 12.606], [1.43, 6.865, 7.447], [7.846, 3.059, 11.035], [1.761, 5.754, 6.296], [0.673, 4.109, 12.204], [0.817, 4.281, 10.592], [8.563, 4.352, 5.464], [5.643, 6.272, 10.203], [5.712, 1.647, 7.848], [4.384, 4.327, 14.23], [5.797, 2.002, 6.277], [9.798, 8.012, 12.207], [2.737, 7.598, 8.077], [9.898, 2.016, 5.768], [8.395, 2.906, 20.61], [9.869, 9.905, 21.994], [9.213, 0.095, 14.518], [9.87, 2.905, 21.995], [2.031, 8.155, 20.891], [6.865, 1.59, 14.166], [0.665, 4.653, 22.362], [3.144, 6.405, 20.607], [2.476, 2.685, 16.733], [5.866, 6.407, 20.413], [8.724, 1.156, 22.423], [3.472, 4.655, 22.421], [8.393, 6.408, 20.611], [4.647, 9.334, 16.387], [6.292, 2.844, 18.297], [3.069, 7.981, 17.024], [0.664, 8.156, 22.365], [6.641, 6.674, 16.519], [5.864, 9.905, 20.414], [5.718, 9.952, 18.233], [10.275, 4.293, 17.185], [5.809, 6.699, 18.433], [0.618, 2.904, 20.407], [5.913, 1.155, 22.37], [3.147, 2.905, 20.606], [8.724, 8.157, 22.423], [4.618, 2.904, 21.997], [6.969, 10.377, 16.506], [7.282, 1.156, 20.898], [3.471, 1.156, 22.42], [4.486, 8.308, 18.622], [7.823, 2.758, 16.969], [7.283, 4.656, 20.897], [4.421, 1.588, 15.19], [8.729, 4.132, 15.825], [0.762, 10.016, 18.116], [0.615, 9.904, 20.408], [1.816, 4.629, 18.816], [0.616, 6.406, 20.408], [8.725, 4.658, 22.422], [8.347, 7.879, 16.543], [7.28, 8.157, 20.9], [2.034, 4.654, 20.891], [1.985, 9.622, 16.695], [5.223, 5.392, 15.808], [5.555, 10.404, 15.055], [4.254, 6.025, 17.467], [4.615, 9.905, 21.998], [1.619, 6.658, 16.557], [7.054, 1.042, 18.841], [6.787, 4.757, 18.741], [0.65, 6.145, 18.119], [2.033, 1.156, 20.891], [9.869, 6.406, 21.994], [1.646, 8.073, 18.714], [5.913, 4.654, 22.367], [1.864, 1.091, 18.834], [4.616, 6.404, 21.997], [5.868, 2.904, 20.413], [8.777, 0.915, 16.302], [7.668, 10.482, 12.199], [10.269, 1.37, 17.515], [3.471, 8.155, 22.419], [9.285, 6.755, 17.696], [0.664, 1.156, 22.362], [9.482, 9.511, 17.057], [7.1, 8.351, 18.517], [9.257, 2.591, 14.842], [1.068, 2.864, 18.116], [3.143, 9.906, 20.607], [8.393, 9.906, 20.61], [5.912, 8.155, 22.372], [8.898, 6.646, 14.87], [5.069, 10.379, 12.834], [9.09, 6.531, 13.038], [3.295, 5.67, 13.678], [6.63, 8.937, 14.107], [6.909, 3.65, 12.236], [8.547, 1.216, 13.304], [4.219, 6.275, 12.312], [9.81, 4.852, 12.742], [5.89, 3.142, 13.618], [4.707, 1.349, 17.821], [4.983, 3.56, 16.839]]}, "run_times": ["melt and quench of 2 cells with the learned potential PET-MAD, 64 runs (156 atoms): 2,020 to 5,730 s each on 4 vCPUs (AMD EPYC, Intel Xeon).", "r²SCAN relaxation, 128 runs (156 atoms): 102 to 724 s each on 16 vCPUs (AMD EPYC, Intel Xeon).", "HSE06 single point, 4 runs (156 atoms): 364 to 575 s each on 16 vCPUs (AMD EPYC)."]}